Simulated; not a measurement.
{"film": "amorphous In–Mg–Zn oxide (In:Mg:Zn = 3:1:2)", "defect": "one H in an oxygen vacancy", "series": "Single H atoms in oxygen vacancies in amorphous In–Mg–Zn oxide (In:Mg:Zn = 3:1:2), from site to site", "method": "Plane-wave PAW DFT in our DFT code, at the one k-point (¼, ¼, ¼) and at the film's own fixed lattice. r²SCAN found the structures, with the middle of a smooth cutoff at 330 eV in the searches and then at 540 eV. HSE06, DD-PBE0 and HISS are single points at those structures, at 510 eV. DD-PBE0 has 1/ε∞ = 0.265 of exact exchange, by the film's calculated ε∞, and HISS is a double range-separated hybrid. An even number of electrons was relaxed without spin, and then tested for a lower magnetic state in r²SCAN, but in the hybrids only at saddles with a narrow gap. \"HSE06, relaxed\" is no single point, but has each structure converged again in HSE06. At each charge DFT relaxed starting structures about the site, and for a full shell that stayed there a learned potential proposed more. The lowest form at the site was taken, which needn't be the lowest in the cell. Where hops were searched, it then settled, step by step, into any lower minimum that it reaches with its electrons kept, either over less than 0.2 eV or, if that minimum is no hop away, by a way no higher than its lowest hop. Values are for the settled form unless they say otherwise. Only forms with the H on metal were searched, and a hydroxyl beside trapped electrons may lie lower, as one did by 1.1 eV in r²SCAN in a cell of amorphous SnO₂. Further electrons count as the defect's if a metal within 4.2 Å of the H has a good share of them, so their trap may be a new bond beside it. Some starts at −1 moved metals, an O or the H by 1 to 3 Å to make room for one, and how fast such a form arises is unknown. The learned potential followed up only the first round of those starts, and only where that gave a new or lower form. A formation energy has the Fermi level at the conduction edge, counts O from ½O₂ and H from ½H₂ at rest, and has Kumagai and Oba's correction for a charge's images. A level (q/q′) is the Fermi level at which those charges tie. Levels are counted from the same method's conduction edge in the perfect cell, with its atoms at rest, so a negative one is in the gap and a positive one in the band. That edge is at Γ, from a 2×2×2 mesh. Electrons that spread over more than a quarter of the atoms are the band's, and give no value. Atoms' shares and charges, lengths and harmonic wavenumbers are r²SCAN's. A free energy adds the ideal gas and three modes for each atom that comes or goes, and no other change in the film's vibrations or edges. To see whether the glass itself had relaxed, each full shell's form was undone, with any missing O put back in the best of up to 25 holes. A form one hop away wasn't, and may include such a gain. It's the end of one of the lowest few hops, and others may end lower. A metal counts as bonded to O and to H within 2.65 and 2.45 Å for In, 2.65 and 2.45 Å for Mg and 2.5 and 2.25 Å for Zn. A bond to O is broken or made if it passes that by 0.15 Å on both sides. Coordinates are in Å from the O, the vacant site, the H or the middle of two H.", "film's_making": "The film is modelled by 6 cubic and periodic cells of 162 atoms, with no surface and no hydrogen of their own. They're fully oxidised (In at +3, Mg at +2, Zn at +2), so no cation dopes them, and they have no carriers. A learned potential cooled each from a melt, at 30 K/ps from 1,900 to 700 K, at no pressure. Its cations began mixed at random, and cells so small can't show whether they would separate. 1 more of this film's cells was dropped for beginning to crystallise. r²SCAN relaxed the cells to zero pressure, though a cube keeps a shear stress, mostly of 1 to 2 GPa, and aged them: it put a vacancy (neutral, and +2) or a proton at each O, or a hydride beside each metal atom, relaxed, undid that and relaxed again, and kept forms that were over 0.04 eV lower with no O–O or metal–metal bond. A wider search can still find lower ones. A sputtered or ALD film isn't made so, and its structure may differ.", "known_errors": "A random sample of defects was repeated, across some tens of amorphous oxides of In or Sn with various other cations. At the same structures, 34 r²SCAN levels differed in VASP by 0.03 eV, and 70 formation energies by 0.05 (root mean squares; 2 and 4% of the gap). From each method's conduction edge, 136 levels lay on average 0.53 eV higher in r²SCAN than in the RPA with G₀W₀'s edge, and 0.38 higher in HSE06 (20 and 14% of G₀W₀'s gap). DD-PBE0's and HISS's differed from the RPA's by 2 and 4% of it (root mean squares), though their gaps are 19 and 23% wider. None of those was a one-electron level, or that of a hydroxyl's own search. The following tests are of the same methods in amorphous In–Ga–Zn oxides, and not in this film. At 34 sites r²SCAN's search was repeated with twice the effort and another seed. Of their 60 forms, 49 kept their energy within 0.05 eV. Seven came out lower, by up to 0.4 eV (about 30% of r²SCAN's gap), and four higher, by up to 0.75. Forms in five compositions were relaxed again in cells eight times as large, in r²SCAN at the lower cutoff and with no new search. Some bare vacancies then gave their electrons to the band, and fell by 0.4 to 1.5 eV (30% of r²SCAN's gap or more), so the small cell can hold forms that a film wouldn't. They were all three neutral ones whose filled level lay within 0.3 eV of the conduction edge, three of 13 from there to 0.7, and seven of nine at +1 within 0.6, but none of 13 deeper forms. With electrons kept at the defect, 39 levels moved by 0.05 eV (root mean square; 4% of that gap), and 81 formation energies by 0.06, but 20 others, in which more than five atoms move over 0.5 Å, by 0.18 (15%). Those tests were made before starts that rearrange the film were added at −1. With about twice the starts, that form's energy then stayed within 0.05 eV at 11 of 16 sites, fell at two, by up to 0.7 eV (about half of r²SCAN's gap), and rose at three, by up to 0.5. In cells eight times as large, 20 forms with two electrons trapped beside one H were relaxed again too. Five of the nine whose filled level lay over r²SCAN's conduction edge or within 0.3 eV of it gave them to the band, but none of 11 deeper ones. With their electrons kept, their levels moved by 0.05 eV (root mean square; 3% of r²SCAN's gap).", "lab_check": "Nothing that this method gives for defects in this film has been checked against measurements. Against six measured amorphous oxides with Sn or Mg, HSE06's gaps were on average 31% too narrow, and HISS's and DD-PBE0's 12 and 15% off (root mean squares). What follows is of the same method in oxides of In, Ga and Zn alone. We found no measured thermodynamic level or formation energy of this defect in an amorphous film, so those and their trends with composition are unchecked. In crystalline ZnO, r²SCAN makes H on an O site a shallow donor, as is observed. Five of hydrogen's harmonic wavenumbers in crystalline ZnO and In₂O₃ were 5.3% from measured ones in r²SCAN (root mean square, with the stretches' anharmonicity taken out), which just misses our bar of 5%. This defect's two were 8% low and 5% high. HSE06's gap of amorphous InGaZnO₄ is 21% under measured ones, and DD-PBE0's and HISS's are 8 to 9% over.", "cell": {"atoms": "In36 Mg12 Zn24 O90", "side_Å": 12.77, "film's_density_g/cm³": 5.93}, "site": "cell 1, site 90 (In2MgZn), an O that was chosen at random, apart from its cell's others", "that_O_in_the_perfect_film": {"its_metals_(and_how_many_O_each_has)": "Zn at 1.85 Å (3 O), Mg at 2.06 Å (5 O), In at 2.08 Å (5 O), In at 2.54 Å (6 O)", "Bader_charge_e": -1.35, "electron's_potential_energy_over_the_mean_at_O_eV": -0.68, "atoms_within_3.5_Å_xyz": "O 0.00 0.00 0.00; Zn 0.85 1.63 -0.24; Mg 0.55 -0.69 1.86; In -2.03 0.10 -0.45; In 1.51 -1.51 -1.37; O 1.46 -2.27 0.66; O 0.18 1.19 2.84; O -2.10 -0.63 -2.43; O -2.77 -1.87 -0.02; O 3.22 -0.29 -0.90; O 1.38 -0.25 -3.06; Zn -0.57 0.25 -3.33; O -0.10 -3.02 -1.54; O 1.94 2.41 -1.57; O 1.22 3.14 0.95"}, "cell's_gap_eV": {"r²SCAN": 1.08, "HSE06": 2.12, "DD-PBE0": 2.95, "HISS": 2.97, "HSE06, relaxed": 2.2}, "calculated_static_permittivity_in_the_correction": 13.3, "charges": [{"charge": "+1", "starting_structures": "24", "hydrogen_is": "H on metal", "hydrogen": [{"nearest_O_Å": 2.406, "its_metals": "In at 1.71 Å (3 O)", "Bader_charge_e": -0.35}], "from_the_chosen_site_Å": 0.68, "film's_change": {"furthest_move": "Zn by 1.69 Å", "move_over_0.5_Å": "1 Zn, 6 O and 1 Mg", "bonds_broken": "2 In–O, 2 Mg–O and 3 Zn–O", "bonds_made": "1 In–O, 3 Mg–O and 4 Zn–O"}, "atoms_within_3.5_Å_xyz": "H 0.00 0.00 0.00; In -1.43 -0.32 -0.89; O 1.86 -1.48 0.34; Mg 0.94 -1.10 2.06; Zn 2.73 0.25 -0.26; O 0.61 0.66 2.86; O -1.27 2.42 1.53; Mg -1.36 0.74 2.80; O -2.31 -2.23 -0.22; O -2.81 1.12 -1.12; O -2.87 -0.02 1.69; O 1.74 2.68 0.96; O 2.45 1.68 -1.59; In 1.96 -2.19 -1.71; O -1.75 -1.27 -2.73", "H's_wavenumbers_cm⁻¹": [1810, 487, 416], "formation_energy_eV": {"r²SCAN": 2.9, "HSE06": 2.73, "DD-PBE0": 3.07, "HISS": 3.1, "HSE06, relaxed": 2.79}, "of_which_the_images'_correction_in_r²SCAN_eV": 0.05, "a_lower_form_one_hop_away": {"hop": "from H on metal to a hydroxyl", "barrier_in_r²SCAN_eV": 0.78, "formation_energy_eV": {"r²SCAN": 2.04, "HSE06": 1.76, "DD-PBE0": 2.11, "HISS": 2.21, "HSE06, relaxed": 1.83}}, "to_add_for_a_free_energy_eV": {"note": "Those two gases can't be in equilibrium together. In H₂, water sets a far lower potential for O, which wasn't calculated."}}, {"charge": "0", "starting_structures": "8, of which 7 gave electrons to the conduction band and 1 trapped their charge elsewhere in the film", "no_form": "r²SCAN found none here, and the hybrids weren't tried."}, {"charge": "−1", "starting_structures": "74, of which 42 gave electrons to the conduction band and 4 trapped their charge elsewhere in the film", "hydrogen_is": "H on metal", "hydrogen": [{"nearest_O_Å": 2.527, "its_metals": "Zn at 1.62 Å (2 O), Mg at 2.10 Å (4 O)", "Bader_charge_e": -0.53}], "trapped_electrons": {"of_the_highest_filled_level": "In with 3 O has 22% (and gains 0.85 e), Zn with 2 O has 14% (and gains 0.47 e)", "closest_of_those_metals": "In–Zn at 2.62 Å, against 3.27 in the perfect film"}, "from_the_chosen_site_Å": 2.25, "film's_change": {"furthest_move": "In by 1.11 Å", "move_over_0.5_Å": "1 In and 1 Zn", "bonds_broken": "2 In–O and 1 Zn–O", "bonds_made": "1 In–O and 1 Zn–O"}, "atoms_within_3.5_Å_xyz": "H 0.00 0.00 0.00; Zn -0.98 0.86 -0.95; Mg -1.35 -1.20 1.08; In 1.25 -2.13 0.43; O 0.29 -1.28 2.16; In 1.55 0.47 2.11; O 1.32 -0.91 -2.15; O -0.61 -2.61 -0.40; O -1.80 0.61 1.94; O -0.78 2.65 0.01; O 2.72 -0.71 0.77; O -0.07 1.76 -2.49; Zn 0.96 2.75 -1.04; In -0.37 -2.10 -2.53", "H's_wavenumbers_cm⁻¹": [1599, 819, 630], "trapped_electrons'_Kohn–Sham_level_eV": {"r²SCAN": -0.6, "HSE06": -1.24, "DD-PBE0": -2.02, "HISS": -1.83, "HSE06, relaxed": -1.26}, "formation_energy_eV": {"r²SCAN": 4.32, "HSE06": 3.91, "DD-PBE0": 3.56, "HISS": 3.74, "HSE06, relaxed": 3.87}, "of_which_the_images'_correction_in_r²SCAN_eV": 0.11, "to_add_for_a_free_energy_eV": {"for its H, against 0.05 bar of H₂": {"100 °C": 0.3}, "note": "Those two gases can't be in equilibrium together. In H₂, water sets a far lower potential for O, which wasn't calculated."}}], "level_(+1/−1)_from_the_conduction_edge_eV": {"r²SCAN": 0.71, "HSE06": 0.59, "DD-PBE0": 0.24, "HISS": 0.32, "HSE06, relaxed": 0.54}, "that_level_with_the_lower_forms_one_hop_away_eV": {"r²SCAN": 1.14, "HSE06": 1.08, "DD-PBE0": 0.73, "HISS": 0.76, "HSE06, relaxed": 1.02}, "stable_charge_at_the_conduction_edge,_before_any_hop": {"r²SCAN": "+1", "HSE06": "+1", "DD-PBE0": "+1", "HISS": "+1", "HSE06, relaxed": "+1"}, "those_methods_agree_on_it": true, "formation_energy_of_this_site's_vacancy_with_no_H,_before_any_settling_elsewhere,_by_charge_eV": {"+2": {"r²SCAN": 4.91, "HSE06": 5.08, "DD-PBE0": 5.82, "HISS": 6.11}, "0": {"r²SCAN": 3.2, "HSE06": 2.83, "DD-PBE0": 2.84, "HISS": 2.99, "HSE06, relaxed": 2.84}}, "energy_of_filling_it_from_H₂,_for_each_H,_with_electrons_at_the_conduction_edge_eV": {"from charge 0 to +1": {"r²SCAN": -0.3, "HSE06": -0.1, "DD-PBE0": 0.23, "HISS": 0.11, "HSE06, relaxed": -0.05}, "from charge +2 to +1": {"r²SCAN": -2.01, "HSE06": -2.35, "DD-PBE0": -2.75, "HISS": -3.01}}, "note_on_the_runs": "A run of rough relaxations has up to four, with the time of all and the steps of the longest.", "run_times": ["rough r²SCAN relaxations of a search, in our DFT code, 51 runs (162 atoms): 105 to 2,736 s each on 4 vCPUs (AMD EPYC, AMD EPYC 9755, Intel Xeon).", "relaxations with a learned potential, and not DFT, 2 runs (162 atoms): 3 to 8 s each on one shared H100.", "r²SCAN relaxation and single point, in our DFT code, 4 runs (162 atoms): 168 to 317 s each on 8 vCPUs (AMD EPYC, Intel Xeon).", "single points in HSE06, DD-PBE0, HISS, with the search for lower states, in our DFT code, 3 runs (162 atoms): 39 to 43 s each on one H100.", "HSE06 relaxation and single point, in our DFT code, 3 runs (162 atoms): 22 to 34 s each on one H100.", "r²SCAN force constants by finite differences, in our DFT code, 3 runs (162 atoms): 155 to 233 s each on 8 vCPUs (AMD EPYC).", "the molecule O₂ in each method, in our DFT code (2 atoms): 48 s on one H200.", "the molecule H₂ in each method, in our DFT code (2 atoms): 104 s on one H200.", "single points in r²SCAN, HSE06, DD-PBE0, HISS, with the search for lower states, in our DFT code (162 atoms): 127 s on one H100.", "single points in HSE06, with the search for lower states, in our DFT code (162 atoms): 46 s on one H100."]}